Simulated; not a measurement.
{"reaction": "TiMe(OMe)3 → Ti(OMe)3 + Me", "what": "Loss of Me from trimethoxo(methyl)titanium as a radical, in the gas", "ligands": {"Me": "methyl", "OMe": "methoxo"}, "about": "Each species is calculated as one uncharged molecule in vacuum, in its lowest form found, whatever its form in a real solid, liquid or vapour. Molecules are chosen to fill series, and some have never been made.", "series": ["Loss of Me from MMe(OMe)3 as a radical, in the gas", "Loss of X from Ti(OMe)3X as a radical, in the gas", "Loss of Me from TiMeZ3 as a radical, in the gas"], "method": {"program": "The DFT code, in Gaussian basis sets, with all electrons and scalar relativity (X2C).", "structures": "Shapes, conformers and spins were searched with the learned potential OrbMol-v2. The lowest few of each spin were then relaxed in PBE0-D3(BJ), which also gave the harmonic vibrations. That used x2c-TZVPPall on C and H, and the energies' basis on other atoms.", "energies": "Single points on those structures, each with a search for lower electronic states, in x2c-TZVPPall (quadruple zeta from K on) with added diffuse functions, and with no counterpoise correction. Open shells are unrestricted, and so is a singlet where that lowers it. Each species has the spin that is lowest in ωB97M-V, which is the main method. ωB97M(2) is a double hybrid. Its second-order term can fail badly for a partly filled d shell, above all in the first row.", "CCSD(T)": "On restricted Hartree–Fock orbitals, in x2c-TZVPPall, plus MP2's change on going to x2c-QZVPPall with added diffuse functions. Hf to Hg instead have cc-pwCVTZ-PP and cc-pwCVQZ-PP, with core potentials. The valence is correlated, with any shells just under it, and the rest is frozen. It isn't extrapolated to a complete basis.", "thermal_terms": "An ideal gas at 1 bar, of rigid rotors with PBE0-D3(BJ)'s unscaled harmonic vibrations. The entropy of modes under about 100 cm⁻¹ is damped by Grimme's formula. Only one conformer counts, so entropies and free energies of floppy molecules are rough. All the methods share these terms, and the spin–orbit shift.", "charges_and_bond_orders": "Intrinsic charges and spin populations come from the DFT code's own form of intrinsic atomic orbitals, and bond orders are Wiberg–Mayer indices in similar orbitals.", "spin_orbit_coupling": "Only degenerate radicals' first-order lowering is counted, from their PBE0 orbitals, or for a free atom from the DFT code's built-in PBE atom."}, "check_against_measurements": "On 30 measured transition metals' bond enthalpies (nearly all to F, Cl or methyl, and none of them to Zr or Hf), ωB97M-V is off by a mean of 18 kJ/mol (4.8%), and passes the marks that were set beforehand. Its changes between like molecules are 23% off, and 47 of the 49 clear ones have the right sign. The other methods' mean errors are PBE0-D3(BJ) 3.7%, r²SCAN-D4 6.2%, ωB97M(2) 5.3%, CCSD(T) 3.8% on 25. CCSD(T)'s leaves out 1 case with a free Cu atom or opposed spins, withheld by a rule made after this check showed that such values can be far off.", "check_of_the_search": "Of 139 random reactions that were searched again, with 2.5 times the effort and other random starts, 0 of 263 species and 2 of 32 saddles came out over 4 kJ/mol lower. The largest fall in a barrier was 41 kJ/mol (13%). The reaction enthalpies moved by a mean of 0.1 kJ/mol (0.04%). That leaves out 1 whose repeat hadn't ended.", "products_less_reactants": {"enthalpy_at_298_K_kJ_per_mol": {"ωB97M-V": 231.8, "PBE0-D3(BJ)": 232.9, "r²SCAN-D4": 240.7, "ωB97M(2)": 241.9, "CCSD(T)": 242.9}, "agreement": "The 5 values agree on its sign. They span 11 kJ/mol, or 5% of ωB97M-V's.", "its_parts_kJ_per_mol": {"ωB97M-V electronic energy": 242.5, "spin–orbit shift": 0.0, "PBE0-D3(BJ) zero-point energy": -15.5, "heating to 298 K": 4.8}, "PBE0-D3(BJ)_entropy_at_298_K_J_per_mol_K": 170, "ωB97M-V_Gibbs_energy_at_1_bar_kJ_per_mol": {"298 K": 181, "500 K": 146, "700 K": 111}, "D3(BJ)_dispersion's_part_of_PBE0's_value_kJ_per_mol": 9.5}, "the_broken_bond_in_PBE0-D3(BJ)": {"ligand": "Me", "distances_Å": {"Ti–C": 2.08}, "bond_order": 0.87, "relaxed_force_constant_N_per_m": 194, "ligand's_intrinsic_charge_e": -0.37, "ligand's_Bader_charge_e": -0.47, "electronic_energy_to_part_the_unrelaxed_fragments_kJ_per_mol": 302, "their_relaxation_afterwards_kJ_per_mol": {"the rest": -26, "the ligand": -32}}, "ceilings_on_the_rate": {"method": "A rough ceiling, as no path was searched: the equilibrium constant, times the rate at which the two products would rejoin if every collision of hard spheres 5 Å across did so, and at most kT/h. A barrier to rejoining, a change of spin or the need to line up makes the real rate lower, perhaps by powers of ten. It's the forward rate alone, in the high-pressure limit, so a small molecule at a reactor's pressure can be far slower, and a surface far faster. The rates aren't checked against measurements, and an error of 10 kJ/mol changes one 8-fold at 300 °C. The methods share their entropies, whose error can be tenfold too, and isn't in the spread.", "200 °C": {"log10_of_the_rate_per_s": {"ωB97M-V": -6.6, "PBE0-D3(BJ)": -6.7, "r²SCAN-D4": -7.6, "ωB97M(2)": -7.7, "CCSD(T)": -7.8}, "spread_across_methods_in_powers_of_ten": 1.2, "in_ωB97M-V": {"set_by": "the products' parting", "ΔH_kJ_per_mol": 231, "log10_of_the_prefactor_of_exp(−ΔH/RT)_per_s": 18.9}}, "300 °C": {"log10_of_the_rate_per_s": {"ωB97M-V": -2.2, "PBE0-D3(BJ)": -2.3, "r²SCAN-D4": -3.0, "ωB97M(2)": -3.1, "CCSD(T)": -3.2}, "spread_across_methods_in_powers_of_ten": 1.0, "in_ωB97M-V": {"set_by": "the products' parting", "ΔH_kJ_per_mol": 230, "log10_of_the_prefactor_of_exp(−ΔH/RT)_per_s": 18.8}}, "400 °C": {"log10_of_the_rate_per_s": {"ωB97M-V": 0.9, "PBE0-D3(BJ)": 0.9, "r²SCAN-D4": 0.3, "ωB97M(2)": 0.2, "CCSD(T)": 0.1}, "spread_across_methods_in_powers_of_ten": 0.9, "in_ωB97M-V": {"set_by": "the products' parting", "ΔH_kJ_per_mol": 229, "log10_of_the_prefactor_of_exp(−ΔH/RT)_per_s": 18.7}}}, "species": [{"species": "TiMe(OMe)3", "name": "trimethoxo(methyl)titanium", "formula": "C4H12O3Ti", "spin": "singlet", "starts_relaxed": {"by the learned potential": 32, "by DFT, until clearly higher": 2}, "in_PBE0-D3(BJ)": {"bonds_to_the_centre": [{"ligand": "Me", "count": 1, "distances_Å": {"Ti–C": 2.08}, "bond_order": 0.87, "relaxed_force_constant_N_per_m": 194, "ligand's_intrinsic_charge_e": -0.37}, {"ligand": "OMe", "count": 3, "distances_Å": {"Ti–O": 1.779}, "bond_order": 1.0, "relaxed_force_constant_N_per_m": 372, "ligand's_intrinsic_charge_e": -0.36}], "angles_degrees": {"C–Ti–O": [106], "O–Ti–O": [113]}, "centre's_charge_e": {"intrinsic": 1.45, "Bader": 2.21}, "dipole_moment_D": 1.94, "highest_filled_level_eV": -7.22, "orbital_gap_eV": 6.71, "zero_point_energy_kJ_per_mol": 419.6, "entropy_at_298_K_J_per_mol_K": 493, "strongest_harmonic_infrared_bands_[cm⁻¹,km/mol]": [[672, 302], [1204, 1238], [1242, 170], [3010, 298], [3081, 190]], "atoms_Å": "Ti 0.000 0.000 0.000; C -1.872 -0.077 -0.903; H -2.631 -0.370 -0.173; H -1.866 -0.807 -1.718; H -2.133 0.904 -1.310; C 2.018 1.338 -1.917; O 1.131 0.472 -1.290; H 1.669 1.561 -2.930; H 3.010 0.882 -1.989; H 2.108 2.281 -1.367; C 0.972 -2.855 0.654; O 0.302 -1.639 0.625; H 1.455 -3.000 1.625; H 0.266 -3.677 0.497; H 1.739 -2.905 -0.126; C -0.148 1.635 2.614; O -0.137 1.220 1.288; H 0.666 2.342 2.798; H -0.032 0.787 3.296; H -1.094 2.135 2.842"}}, {"species": "Ti(OMe)3", "name": "trimethoxotitanium", "formula": "C3H9O3Ti", "spin": "doublet", "⟨S²⟩_in_ωB97M-V": 0.752, "starts_relaxed": {"by the learned potential": 32, "by DFT, until clearly higher": 1}, "in_PBE0-D3(BJ)": {"bonds_to_the_centre": [{"ligand": "OMe", "count": 3, "distances_Å": {"Ti–O": 1.791}, "bond_order": 0.95, "relaxed_force_constant_N_per_m": 405, "ligand's_intrinsic_charge_e": -0.42}], "angles_degrees": {"O–Ti–O": [120]}, "centre's_charge_e": {"intrinsic": 1.25, "Bader": 1.92}, "centre's_intrinsic_spin_population": 1.07, "dipole_moment_D": 0.03, "highest_filled_level_eV": -5.28, "orbital_gap_eV": 4.35, "zero_point_energy_kJ_per_mol": 325.9, "entropy_at_298_K_J_per_mol_K": 468, "strongest_harmonic_infrared_bands_[cm⁻¹,km/mol]": [[206, 29], [620, 308], [1226, 1595], [3004, 346], [3072, 224]], "atoms_Å": "Ti 0.000 0.000 0.000; C -2.949 -1.004 0.613; O -1.660 -0.564 0.366; H -2.949 -1.786 1.380; H -3.402 -1.415 -0.295; H -3.578 -0.181 0.968; C 1.342 -0.716 -2.787; O 0.753 -0.405 -1.573; H 0.824 -1.552 -3.268; H 2.392 -0.996 -2.649; H 1.306 0.144 -3.464; C 1.593 1.722 2.140; O 0.903 0.973 1.202; H 1.479 2.792 1.937; H 2.661 1.483 2.119; H 1.217 1.525 3.150"}}, {"species": "Me", "name": "methyl radical", "formula": "CH3", "smiles": "[CH3]", "spin": "doublet", "⟨S²⟩_in_ωB97M-V": 0.753}], "run_times": ["search over shapes, conformers and spins, with the learned potential OrbMol-v2, 3 runs (4 to 20 atoms): 14 to 147 s each on 4 vCPUs (AMD EPYC).", "PBE0-D3(BJ) relaxations and vibrations, in the DFT code, 2 runs (16 to 20 atoms): 177 to 351 s each on 8 vCPUs (AMD EPYC).", "single points in four functionals, with PBE0's charges and bond orders, in the DFT code, 2 runs (16 to 20 atoms): 165 to 182 s each on 8 vCPUs (AMD EPYC, Intel Xeon).", "PBE0-D3(BJ) relaxations and vibrations, in the DFT code (4 atoms): 14 s on 4 vCPUs (Intel Xeon).", "single points in four functionals, with PBE0's charges and bond orders, in the DFT code (4 atoms): 15 s on 4 vCPUs (AMD EPYC).", "CCSD(T) in a triple-zeta basis, and MP2 in a quadruple-zeta one, in the DFT code (20 atoms): 523 s on 16 vCPUs (AMD EPYC).", "CCSD(T) in a triple-zeta basis, and MP2 in a quadruple-zeta one, in the DFT code, in which at least one calculation stopped for want of memory (16 atoms): 215 s on 16 vCPUs (AMD EPYC).", "CCSD(T) in a triple-zeta basis, and MP2 in a quadruple-zeta one, in the DFT code (16 atoms): 926 s on 32 vCPUs (AMD EPYC).", "CCSD(T) in a triple-zeta basis, and MP2 in a quadruple-zeta one, in the DFT code (4 atoms): 4 s on 4 vCPUs (AMD EPYC).", "PBE0-D3(BJ) single points of the two unrelaxed fragments, in the DFT code (16 atoms): 18 s on 4 vCPUs (AMD EPYC)."]}